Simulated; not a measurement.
{"formula": "C17H16N2", "space_group": "P-1", "property": "refractive index and optical absorption", "method": {"name": "r²SCAN+rVV10 by independent particles, moved to HSE06's gap, without excitons, local fields, phonons or spin–orbit coupling", "program": "dft", "known_error": "In our tests on three crystals of molecules or rare-gas atoms the refractive index was 6 to 9% too high, partly because their relaxed cells are denser than the measured ones."}, "notes": ["Local fields, which are strong in a molecule or a molecular ion, would lower the index most along its bonds, and can halve the birefringence.", "The onsets rest on HSE06's gap, which is too narrow in such crystals, and leave out excitons, which lower a real edge and so take back much of that error, or reverse it. In our two tests, that gap lay 0.3 and 0.4 eV above the measured edge of absorption.", "Coordinates of k are in the reciprocal axes of the conventional cell.", "The remaining notes are on the crystal's structure and ground state.", "In a crystal of molecules, the gap in r²SCAN+rVV10 was typically 35 to 45% narrower than by G₀W₀ in our tests."], "caution": "Some of these results are doubtful; see the notes after them.", "values": {"refractive_index_at_long_wavelengths": 1.8, "electronic_permittivity": 3.23, "refractive_index_at_589_nm": 1.85, "refractive_index_at_589_nm_by_polarisation": {"at 42° from a": 1.68, "at 44° from b": 1.88, "at 40° from c": 1.98}, "birefringence_at_long_wavelengths": 0.258, "birefringence_at_589_nm": 0.305, "abbe_number": 19, "onset_of_direct_absorption_at_1_per_μm_eV": 3.65, "onset_above_band_gap_eV": 0.06, "onset_of_direct_absorption_at_10_per_μm_eV": 3.84, "direct_absorption_at_589_nm_per_μm": 0, "efficiency_of_an_ideal_solar_cell_0.5_μm_thick_by_direct_absorption_percent": 0.7}, "structure": {"cell": {"a": 7.842, "b": 8.358, "c": 9.931, "alpha": 82.32, "beta": 89.11, "gamma": 79.53}, "sites": [["C", "2i", 0.0334, 0.3086, 0.4294], ["C", "2i", 0.0175, 0.754, 0.6836], ["C", "2i", 0.0449, 0.7225, 0.4459], ["C", "2i", 0.1475, 0.848, 0.6713], ["C", "2i", 0.1803, 0.2139, 0.9666], ["C", "2i", 0.1766, 0.8158, 0.4332], ["C", "2i", 0.1972, 0.3761, 0.9703], ["C", "2i", 0.2272, 0.8778, 0.5472], ["C", "2i", 0.2529, 0.9122, 0.0635], ["C", "2i", 0.2574, 0.8536, 0.3002], ["C", "2i", 0.2729, 0.0882, 0.0575], ["C", "2i", 0.3091, 0.4137, 0.0644], ["C", "2i", 0.3867, 0.1259, 0.152], ["C", "2i", 0.4061, 0.289, 0.1527], ["C", "2i", 0.4272, 0.2543, 0.6216], ["C", "2i", 0.4419, 0.8776, 0.3005], ["C", "2i", 0.4367, 0.4236, 0.6601], ["H", "2i", 0.0059, 0.6752, 0.357], ["H", "2i", 0.0454, 0.269, 0.2197], ["H", "2i", 0.0929, 0.1842, 0.8936], ["H", "2i", 0.1351, 0.3816, 0.42], ["H", "2i", 0.1238, 0.4732, 0.8994], ["H", "2i", 0.1869, 0.9009, 0.7569], ["H", "2i", 0.1715, 0.8971, 0.9796], ["H", "2i", 0.3268, 0.9532, 0.5389], ["H", "2i", 0.3223, 0.5402, 0.0673], ["H", "2i", 0.2998, 0.2226, 0.6435], ["H", "2i", 0.3355, 0.5173, 0.6078], ["H", "2i", 0.3805, 0.8334, 0.0564], ["H", "2i", 0.4188, 0.4244, 0.7693], ["H", "2i", 0.4379, 0.542, 0.3667], ["H", "2i", 0.4488, 0.2552, 0.5122], ["H", "2i", 0.4976, 0.3145, 0.2241], ["N", "2i", 0.1676, 0.8679, 0.1912], ["N", "2i", 0.4936, 0.0045, 0.2375]], "relaxed_in": "r²SCAN+rVV10", "starting_structure": "a measured one from the Crystallography Open Database"}, "ground_state": {"method": "r²SCAN+rVV10", "program": "dft", "energy_above_hull_meV_per_atom": 181, "magnetic_order": "none"}, "notes_on_the_results": {"notes": ["Every transition is moved up by 0.97 eV, which makes the least direct gap 3.65 eV, as in HSE06. The band gap in HSE06 is 3.58 eV, and without phonons nothing is absorbed between the two.", "The transition across r²SCAN+rVV10's least direct gap, at the zone-boundary point k = (0.5, 0, 0), is weak: its Kane energy 2|p|²/m is 0.15 eV, as a mean over polarisations. The first transition at that point whose mean Kane energy is 1 eV or more lies 1.77 eV higher.", "Some polarisation reaches 1 per μm at 3.65 eV, but from 4.22 to 4.38 eV none does, and only at 4.53 eV do they all. The first polarisation lies at 34° from b and the last at 29° from a, 56° apart. In between, the strongest absorption falls back to 0.00 per μm, at 4.30 eV.", "Up to 11 eV, the mean ε₂, smoothed by 0.1 eV, has 5 peaks, of which the lowest in energy and the most prominent are 1.0 at 3.9 eV, 2.7 at 4.7 eV, 3.6 at 5.6 eV and 5.0 at 6.4 eV.", "A weaker band lies below the main absorption, and the onset at 1 per μm may be either's.", "The remaining notes are on the crystal's structure and ground state.", "Its volume ends 7% smaller than in the measured structure from which it began. The calculation leaves out thermal and zero-point expansion."]}, "run_times": {"this_property": ["HSE06 single point with band energies (70 atoms, 18 k-points, bands at 6 k-points): 54 s on 32 vCPUs (Intel Xeon).", "r²SCAN+rVV10 single point with independent-particle optics (70 atoms, 32 k-points, 8-point k-mesh for the optics, 254 bands, k·p interpolation between the k-points): 26 s on 16 vCPUs (AMD EPYC).", "r²SCAN+rVV10 single point with independent-particle optics (70 atoms, 32 k-points, 1 k-point for the optics, 96 empty bands): 24 s on 16 vCPUs (AMD EPYC).", "Together these used 42 vCPU-minutes."]}}